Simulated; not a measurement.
{"formula": "Y2Ni3CuSi4", "space_group": "P-4m2", "property": "Bader charges", "method": {"name": "r²SCAN, with Bader's analysis of the density", "program": "our DFT code", "known_error": "In our tests on over 100 crystals, our DFT code's and VASP's mean charges of an element differed by 0.01 e in the median, and by about 0.3 e at most, in perchlorates, where our DFT code's match a calculation with all the electrons."}, "notes": ["Sites are numbered by element in the order of the structure's list, and are given only where an element's atoms differ by 0.05 e or more.", "A Bader charge is not an oxidation state: in a salt it's usually smaller, and in an alloy it also counts how the atoms share the space.", "Our own script averages the atoms' charges, and gives any maximum of the density on a bond between two like atoms of a non-metal or metalloid to those atoms.", "Electrons between the atoms, as in an electride, count as an atom's unless the density has a maximum there."], "structure": {"cell": {"a": 3.951, "c": 9.516}, "sites": [["Y", "2g", 0, 0.5, 0.2517], ["Ni", "1a", 0, 0, 0], ["Ni", "2g", 0, 0.5, 0.6231], ["Cu", "1b", 0.5, 0.5, 0], ["Si", "1c", 0.5, 0.5, 0.5], ["Si", "1d", 0, 0, 0.5], ["Si", "2g", 0, 0.5, 0.8655]], "relaxed_in": "r²SCAN", "starting_structure": "a calculated one from the Alexandria database"}, "values": {"mean_charges_e": {"Y": 1.73, "Ni": -0.89, "Cu": -0.39, "Si": -0.1}, "charges_of_unlike_sites_e": {"Ni1": -0.56, "Ni2": -1.06, "Si1": 0.13, "Si2": 0.13, "Si3": -0.32}, "mean_basin_volumes_Å3": {"Y": 14.3, "Ni": 15.0, "Cu": 13.8, "Si": 15.3}}, "ground_state": {"method": "r²SCAN", "program": "our DFT code", "energy_above_hull_meV_per_atom": 3, "magnetic_order": "none"}, "run_times": {"this_property": ["Our DFT code, r²SCAN single point with Bader charges (10 atoms, 588 k-points): 62 s on 4 vCPUs (AMD EPYC)."]}}